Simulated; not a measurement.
{"material": "amorphous Y₀.₆Al₀.₄O₁.₅ on monolayer MoS₂", "family": "amorphous insulators on monolayer channels", "design": {"channel": "MoS2", "host": "Y", "guest": "Al", "share": 0.4, "nitrogen": 0}, "what": "one periodic stack of amorphous Y₀.₆Al₀.₄O₁.₅ and monolayer MoS₂, with two interfaces", "formula": "Al19Mo12Y29H8O76S24", "method": "A stack is periodic, with one perfect trigonal prismatic sheet of 12 formula units between the two faces of a film of the insulator. The film was melted and quenched alone by the learned potential PET-MAD, with every mass set to 25 u, and four hydrogens on each face, which extra anions balance (two H₂O in an oxide). Restraints kept it within 21 Å, the anions apart, and each hydrogen on an anion near its face. That potential, with D3's dispersion, laid the sheet on the film and set the stack's height. Then r²SCAN+rVV10 relaxed its atoms for up to about eight steps at Γ, and r²SCAN at one other k-point lined up the sheet and the film's middle by the potentials at their atoms. The insulator's edges are medians over 6 cells of the glass alone, which PET-MAD quenched and r²SCAN relaxed. They are from PBE0 with 1/ε∞ of exact exchange, in one snapshot of PET-MAD's zero-point and 300 K vibrations. The sheet is cut from the 2H crystal, as r²SCAN+rVV10 relaxes that. Its edges are the free sheet's in HSE06, each moved as spin–orbit coupling moves r²SCAN's. The code is our DFT code, but for the crystal, the spin–orbit shifts and the glass's ε∞, which are VASP's.", "check_against_measurements": {"summary": "This method failed its check, against 20 barriers for holes by photoemission on MoS₂ and WS₂ of one or more layers. A change of insulator was 1.31 eV off (root mean square), where 0.5 was allowed and predicting no change gives 1.28. The values were 1.0 eV off, and the worst, one each of TiO₂ and ZnO, 2.5 eV. Three changes of channel on silica were 0.95 eV off, against 0.57. Six conduction edges by internal photoemission were from 0.4 eV too low to 1.4 eV too high. These figures are from before hydrogen was tethered to the anions in the melt. The channel's gap, which the barrier for electrons subtracts, is unchecked, as are the density, the permittivity and the bonds.", "properties": {}}, "caveats": ["The barriers rest on the dipoles of the film's faces, which the potential and the assumed amount of hydrogen set, and the standard errors leave that out. The potential feels no long-range field, and nothing keeps a film unpolarised. So a stack's barriers are for the film's middle, between faces whose own can differ by 2 eV. An insulator that is grown on a sheet may meet it quite differently, and its screening of the sheet's gap isn't included.", "A stack has a gap if r²SCAN gives it over 0.3 eV at its one k-point. The others are averaged in, and the mean is unsound if they are the majority.", "By our own rule, a cell is partly crystallised if its cations' strongest Bragg peak is over half a perfect crystal's. Glassy ones have 0.15 to 0.4 of it, and some lie between.", "The hybrid's gaps of these glasses can miss those of real films by about 2 eV either way. Silica's is 9.9 eV against a measured 8.9 (Afanas'ev and Stesmans, 2000).", "The quick quench leaves defects in some films, such as molecules of water, or silicon with under four anions."], "this_stack": {"electron_barrier_ev": 3.214, "hole_barrier_ev": 0.904, "r2scan_gap_at_one_k_point_ev": 1.627}, "mean_of_all_stacks": {"electron_barrier_ev": 3.215, "hole_barrier_ev": 0.903, "percent_with_a_gap": 100.0}, "partly_crystallised": false, "strongest_bragg_peak_of_the_cations": 0.266, "closest_pair_across_without_hydrogen": {"atoms": "S–O", "angstrom": 3.04}, "hydrogens_on_no_anion": 0, "oxygens_with_two_or_more_hydrogens": 0, "quench_ps": 14.4, "structure_from_learned_potential": {"lattice_angstrom": [[11.0, 0.0, 0.0], [-5.5, 9.526, 0.0], [0.0, 0.0, 24.707]], "sites_fractional": [["Mo", 0.1585, 0.6482, 0.052], ["S", 0.8247, 0.3141, 0.9897], ["S", 0.8252, 0.3132, 0.1155], ["Mo", 0.3249, 0.9803, 0.0535], ["S", 0.9903, 0.6483, 0.9902], ["S", 0.9925, 0.6465, 0.1163], ["Mo", 0.1584, 0.1465, 0.0541], ["S", 0.825, 0.8133, 0.9906], ["S", 0.8237, 0.8141, 0.1169], ["Mo", 0.3276, 0.4811, 0.0518], ["S", 0.992, 0.1442, 0.9908], ["S", 0.9913, 0.1477, 0.1163], ["Mo", 0.4925, 0.8143, 0.052], ["S", 0.159, 0.4807, 0.9892], ["S", 0.1612, 0.4809, 0.1128], ["Mo", 0.4916, 0.3134, 0.0534], ["S", 0.1546, 0.9771, 0.9923], ["S", 0.1587, 0.9804, 0.1173], ["Mo", 0.6583, 0.648, 0.0534], ["S", 0.3249, 0.3123, 0.9903], ["S", 0.3259, 0.3156, 0.1162], ["Mo", 0.8242, 0.9793, 0.0534], ["S", 0.4936, 0.6479, 0.9893], ["S", 0.4909, 0.6487, 0.1149], ["Mo", 0.6592, 0.1466, 0.0526], ["S", 0.3256, 0.8157, 0.9892], ["S", 0.3257, 0.8132, 0.1154], ["Mo", 0.825, 0.4806, 0.0532], ["S", 0.4926, 0.147, 0.9904], ["S", 0.4931, 0.1471, 0.1161], ["Mo", 0.9896, 0.8124, 0.0545], ["S", 0.6575, 0.4807, 0.9911], ["S", 0.6578, 0.4805, 0.1162], ["Mo", 0.9912, 0.3126, 0.0522], ["S", 0.6603, 0.9807, 0.9894], ["S", 0.6573, 0.9802, 0.1156], ["Al", 0.2085, 0.6599, 0.7791], ["O", 0.7631, 0.349, 0.5662], ["O", 0.9983, 0.592, 0.6273], ["O", 0.8258, 0.6098, 0.7494], ["O", 0.3444, 0.3129, 0.8026], ["Al", 0.6949, 0.657, 0.521], ["O", 0.7299, 0.4958, 0.8697], ["O", 0.1, 0.0194, 0.4218], ["O", 0.1666, 0.865, 0.6088], ["O", 0.2469, 0.3429, 0.5697], ["Y", 0.2645, 0.534, 0.4458], ["Al", 0.4069, 0.8184, 0.3307], ["O", 0.6814, 0.3033, 0.4498], ["Al", 0.097, 0.3004, 0.5315], ["Y", 0.4764, 0.8349, 0.6919], ["Al", 0.0079, 0.3242, 0.8049], ["O", 0.3634, 0.1892, 0.4698], ["O", 0.9179, 0.6079, 0.5248], ["Y", 0.9728, 0.7432, 0.4484], ["Y", 0.6818, 0.7576, 0.3843], ["Y", 0.3764, 0.052, 0.6404], ["O", 0.5735, 0.9783, 0.8269], ["Y", 0.5765, 0.4291, 0.4082], ["O", 0.5706, 0.739, 0.6434], ["O", 0.0516, 0.4877, 0.223], ["Al", 0.7518, 0.0426, 0.3408], ["O", 0.0632, 0.0701, 0.5266], ["O", 0.0996, 0.9673, 0.3014], ["Y", 0.2906, 0.9832, 0.4054], ["O", 0.6192, 0.4893, 0.4954], ["O", 0.109, 0.4687, 0.5299], ["Y", 0.3395, 0.4834, 0.3151], ["O", 0.3056, 0.4391, 0.6683], ["O", 0.1905, 0.7764, 0.8216], ["O", 0.2155, 0.8584, 0.4834], ["O", 0.3497, 0.9392, 0.3212], ["O", 0.66, 0.3277, 0.7155], ["O", 0.757, 0.2026, 0.3556], ["Al", 0.1892, 0.1498, 0.4727], ["Y", 0.6912, 0.8675, 0.8166], ["O", 0.8218, 0.9867, 0.6184], ["O", 0.0016, 0.2448, 0.8692], ["Y", 0.6627, 0.1417, 0.7535], ["O", 0.2034, 0.0239, 0.7855], ["O", 0.7868, 0.6203, 0.3902], ["Y", 0.8901, 0.3933, 0.4892], ["Al", 0.8427, 0.5275, 0.5887], ["Y", 0.0725, 0.1172, 0.3434], ["O", 0.7987, 0.7512, 0.5813], ["O", 0.558, 0.6756, 0.5445], ["Al", 0.1578, 0.6523, 0.2558], ["Y", 0.9513, 0.7387, 0.3048], ["Y", 0.8635, 0.015, 0.483], ["O", 0.5716, 0.0557, 0.6675], ["O", 0.9465, 0.8702, 0.6939], ["O", 0.3411, 0.6926, 0.5114], ["O", 0.4955, 0.5849, 0.2396], ["O", 0.6693, 0.9483, 0.5347], ["Al", 0.2503, 0.97, 0.2714], ["O", 0.3198, 0.681, 0.2808], ["Y", 0.4654, 0.916, 0.5023], ["Y", 0.9354, 0.0862, 0.6987], ["O", 0.867, 0.2433, 0.674], ["Al", 0.281, 0.2878, 0.6341], ["O", 0.5499, 0.5008, 0.7177], ["Y", 0.8897, 0.4518, 0.7049], ["Y", 0.5341, 0.2792, 0.5302], ["O", 0.4492, 0.2986, 0.6098], ["O", 0.1415, 0.4473, 0.3613], ["Y", 0.1532, 0.6914, 0.5463], ["O", 0.569, 0.625, 0.818], ["Y", 0.9707, 0.3457, 0.3009], ["O", 0.2956, 0.2706, 0.347], ["O", 0.8269, 0.9961, 0.3956], ["O", 0.7922, 0.7872, 0.4711], ["Al", 0.6792, 0.8304, 0.5858], ["Y", 0.1107, 0.1183, 0.8395], ["O", 0.7099, 0.9448, 0.7369], ["Y", 0.7401, 0.1428, 0.6007], ["Al", 0.1644, 0.7398, 0.6619], ["O", 0.5892, 0.8838, 0.3358], ["O", 0.5093, 0.0141, 0.4256], ["O", 0.5, 0.0751, 0.5628], ["O", 0.8957, 0.1181, 0.2975], ["O", 0.4947, 0.1709, 0.7941], ["Al", 0.1219, 0.6277, 0.3741], ["Al", 0.4255, 0.2549, 0.3091], ["O", 0.308, 0.7186, 0.3882], ["O", 0.2891, 0.7082, 0.6253], ["O", 0.5031, 0.218, 0.3646], ["Y", 0.6393, 0.4479, 0.7939], ["O", 0.1487, 0.8013, 0.2406], ["O", 0.9171, 0.9156, 0.8218], ["O", 0.157, 0.4868, 0.7971], ["Y", 0.3702, 0.9765, 0.8418], ["Al", 0.5551, 0.3717, 0.6735], ["Y", 0.0193, 0.81, 0.7716], ["Y", 0.7353, 0.6881, 0.6816], ["O", 0.7493, 0.743, 0.3036], ["Al", 0.3517, 0.18, 0.7662], ["Al", 0.6457, 0.5892, 0.2667], ["O", 0.0927, 0.6477, 0.7255], ["O", 0.858, 0.3243, 0.7828], ["O", 0.9081, 0.2117, 0.5247], ["O", 0.1263, 0.1319, 0.6472], ["Y", 0.0137, 0.9394, 0.6031], ["O", 0.1513, 0.3197, 0.2693], ["O", 0.7164, 0.5066, 0.6367], ["O", 0.5425, 0.44, 0.3065], ["O", 0.4681, 0.5658, 0.3974], ["O", 0.1595, 0.2946, 0.4637], ["O", 0.0285, 0.5786, 0.3106], ["O", 0.3631, 0.1444, 0.2544], ["O", 0.301, 0.8872, 0.7], ["O", 0.7917, 0.5879, 0.2374], ["Y", 0.348, 0.4807, 0.7546], ["O", 0.3801, 0.2181, 0.6977], ["O", 0.0483, 0.2082, 0.7704], ["Y", 0.3647, 0.5747, 0.5916], ["O", 0.0428, 0.5589, 0.4369], ["O", 0.2768, 0.0867, 0.8884], ["Al", 0.6194, 0.1788, 0.3975], ["O", 0.38, 0.7001, 0.7593], ["O", 0.0943, 0.7794, 0.3764], ["H", 0.1456, 0.2747, 0.2352], ["H", 0.4951, 0.6631, 0.2224], ["H", 0.0841, 0.4611, 0.1912], ["H", 0.7937, 0.5334, 0.2076], ["H", 0.3312, 0.1545, 0.9157], ["H", 0.9821, 0.2738, 0.9031], ["H", 0.7965, 0.5264, 0.8985], ["H", 0.553, 0.5933, 0.8552]]}, "structure_after_r2scan": {"lattice_angstrom": [[11.0, 0.0, 0.0], [-5.5, 9.526, 0.0], [0.0, 0.0, 24.707]], "sites_fractional": [["Mo", 0.1194, 0.5849, 0.0516], ["S", 0.7859, 0.2507, 0.988], ["S", 0.787, 0.2503, 0.1148], ["Mo", 0.2859, 0.9171, 0.0519], ["S", 0.9524, 0.5841, 0.9883], ["S", 0.9527, 0.5847, 0.1147], ["Mo", 0.1197, 0.0834, 0.0515], ["S", 0.786, 0.7498, 0.9879], ["S", 0.786, 0.7511, 0.1148], ["Mo", 0.2882, 0.4176, 0.0511], ["S", 0.9534, 0.0828, 0.9878], ["S", 0.9526, 0.0833, 0.1144], ["Mo", 0.4527, 0.7502, 0.0511], ["S", 0.1207, 0.4189, 0.989], ["S", 0.1206, 0.4159, 0.1131], ["Mo", 0.4529, 0.2498, 0.0523], ["S", 0.1192, 0.9165, 0.9884], ["S", 0.1192, 0.9176, 0.1151], ["Mo", 0.6198, 0.5839, 0.0515], ["S", 0.287, 0.2506, 0.9886], ["S", 0.2861, 0.2506, 0.1151], ["Mo", 0.7863, 0.9166, 0.0511], ["S", 0.4544, 0.5843, 0.9876], ["S", 0.4529, 0.5841, 0.1142], ["Mo", 0.62, 0.0839, 0.0516], ["S", 0.2858, 0.7512, 0.9882], ["S", 0.2864, 0.7503, 0.115], ["Mo", 0.7861, 0.417, 0.0517], ["S", 0.4534, 0.0835, 0.9889], ["S", 0.4532, 0.0831, 0.1153], ["Mo", 0.9526, 0.7509, 0.0516], ["S", 0.6184, 0.4158, 0.9891], ["S", 0.6197, 0.4173, 0.1153], ["Mo", 0.9523, 0.2494, 0.0509], ["S", 0.6197, 0.9172, 0.988], ["S", 0.6196, 0.9164, 0.1145], ["Al", 0.2051, 0.66, 0.7792], ["O", 0.7781, 0.3731, 0.5695], ["O", 0.0062, 0.6199, 0.628], ["O", 0.8407, 0.6218, 0.7471], ["O", 0.2983, 0.3062, 0.7996], ["Al", 0.7045, 0.6775, 0.5185], ["O", 0.7217, 0.5156, 0.8746], ["O", 0.1104, 0.0384, 0.4244], ["O", 0.1898, 0.8947, 0.6118], ["O", 0.2558, 0.359, 0.5736], ["Y", 0.2771, 0.5549, 0.4483], ["Al", 0.4207, 0.8392, 0.3321], ["O", 0.6971, 0.3219, 0.4508], ["Al", 0.1088, 0.3171, 0.5339], ["Y", 0.4877, 0.8442, 0.6963], ["Al", 0.9902, 0.3305, 0.8079], ["O", 0.3752, 0.2054, 0.4716], ["O", 0.9316, 0.6296, 0.5256], ["Y", 0.9861, 0.763, 0.4492], ["Y", 0.6961, 0.7801, 0.3835], ["Y", 0.399, 0.0749, 0.6427], ["O", 0.58, 0.9932, 0.8075], ["Y", 0.5963, 0.4533, 0.4074], ["O", 0.5726, 0.7498, 0.6409], ["O", 0.0685, 0.5119, 0.222], ["Al", 0.7665, 0.0646, 0.341], ["O", 0.0757, 0.0919, 0.5288], ["O", 0.1122, 0.9856, 0.3047], ["Y", 0.3022, 0.0035, 0.4071], ["O", 0.6378, 0.5096, 0.4941], ["O", 0.123, 0.4874, 0.5329], ["Y", 0.3523, 0.5027, 0.3169], ["O", 0.3214, 0.46, 0.671], ["O", 0.1871, 0.7771, 0.8218], ["O", 0.2273, 0.8786, 0.4852], ["O", 0.3623, 0.9591, 0.323], ["O", 0.6716, 0.3442, 0.7059], ["O", 0.7688, 0.2233, 0.3548], ["Al", 0.2022, 0.1695, 0.475], ["Y", 0.7109, 0.8844, 0.8141], ["O", 0.8247, 0.9998, 0.6204], ["O", 0.022, 0.2762, 0.8732], ["Y", 0.678, 0.1708, 0.7484], ["O", 0.2078, 0.0361, 0.7811], ["O", 0.8053, 0.6428, 0.3875], ["Y", 0.9042, 0.4141, 0.4921], ["Al", 0.8494, 0.5535, 0.5893], ["Y", 0.0839, 0.1362, 0.3467], ["O", 0.8144, 0.7815, 0.5754], ["O", 0.5646, 0.6888, 0.5425], ["Al", 0.172, 0.674, 0.2567], ["Y", 0.9622, 0.7558, 0.3071], ["Y", 0.8756, 0.0314, 0.4846], ["O", 0.5866, 0.0617, 0.6688], ["O", 0.9611, 0.8827, 0.6927], ["O", 0.3513, 0.7143, 0.5134], ["O", 0.5088, 0.6105, 0.2414], ["O", 0.6795, 0.9651, 0.5346], ["Al", 0.2619, 0.9886, 0.2735], ["O", 0.334, 0.7027, 0.2816], ["Y", 0.4756, 0.9367, 0.5035], ["Y", 0.9349, 0.0882, 0.6988], ["O", 0.8701, 0.2536, 0.68], ["Al", 0.2895, 0.3029, 0.6383], ["O", 0.5623, 0.5138, 0.7225], ["Y", 0.9071, 0.4725, 0.702], ["Y", 0.5488, 0.2997, 0.5303], ["O", 0.4591, 0.3136, 0.6089], ["O", 0.1536, 0.4668, 0.3624], ["Y", 0.1644, 0.7113, 0.5486], ["O", 0.5931, 0.6438, 0.8202], ["Y", 0.985, 0.3662, 0.3014], ["O", 0.3069, 0.2888, 0.3467], ["O", 0.8413, 0.0193, 0.3963], ["O", 0.8014, 0.805, 0.4677], ["Al", 0.6857, 0.8446, 0.585], ["Y", 0.1055, 0.1238, 0.8392], ["O", 0.7154, 0.8952, 0.7308], ["Y", 0.7503, 0.1586, 0.6009], ["Al", 0.181, 0.768, 0.6641], ["O", 0.6036, 0.9056, 0.3359], ["O", 0.5214, 0.0339, 0.4264], ["O", 0.521, 0.0987, 0.5649], ["O", 0.9125, 0.1396, 0.2984], ["O", 0.5016, 0.2055, 0.7901], ["Al", 0.1355, 0.6454, 0.3755], ["Al", 0.4382, 0.2741, 0.3096], ["O", 0.3224, 0.737, 0.3891], ["O", 0.2993, 0.7276, 0.6284], ["O", 0.5173, 0.2403, 0.3655], ["Y", 0.6685, 0.4612, 0.7917], ["O", 0.1629, 0.8225, 0.2411], ["O", 0.9257, 0.914, 0.8246], ["O", 0.1449, 0.48, 0.7882], ["Y", 0.3703, 0.9842, 0.8245], ["Al", 0.5661, 0.3981, 0.6706], ["Y", 0.0269, 0.8187, 0.7719], ["Y", 0.7402, 0.7158, 0.6867], ["O", 0.7634, 0.7654, 0.3024], ["Al", 0.3488, 0.2013, 0.764], ["Al", 0.6581, 0.61, 0.2672], ["O", 0.1045, 0.6668, 0.7244], ["O", 0.8515, 0.3601, 0.7886], ["O", 0.9192, 0.2295, 0.5268], ["O", 0.1274, 0.151, 0.6502], ["Y", 0.0266, 0.9566, 0.6046], ["O", 0.167, 0.3474, 0.2676], ["O", 0.7166, 0.539, 0.6327], ["O", 0.5548, 0.4592, 0.3061], ["O", 0.4847, 0.5867, 0.3972], ["O", 0.1741, 0.3154, 0.4659], ["O", 0.0428, 0.5988, 0.3114], ["O", 0.3744, 0.1622, 0.2551], ["O", 0.3194, 0.9113, 0.7058], ["O", 0.8021, 0.6052, 0.2374], ["Y", 0.3659, 0.5023, 0.7568], ["O", 0.3822, 0.2422, 0.6959], ["O", 0.9629, 0.1694, 0.7813], ["Y", 0.3729, 0.5915, 0.5924], ["O", 0.0589, 0.5781, 0.4391], ["O", 0.278, 0.0801, 0.8841], ["Al", 0.6325, 0.1984, 0.3981], ["O", 0.3796, 0.708, 0.7637], ["O", 0.1088, 0.7977, 0.378], ["H", 0.1616, 0.2845, 0.2394], ["H", 0.5064, 0.6937, 0.2312], ["H", 0.1105, 0.4778, 0.1964], ["H", 0.8023, 0.5343, 0.215], ["H", 0.3464, 0.1605, 0.9041], ["H", 0.0543, 0.3385, 0.9038], ["H", 0.7871, 0.5036, 0.8964], ["H", 0.6143, 0.6224, 0.856]]}, "definitions": "The barrier for holes is the channel's valence edge less the insulator's, and that for electrons is the insulator's conduction edge less the channel's. By our own rule, the glass's valence edge passes over one filled level for every 20 anions, which in oxides usually puts it 0.2 to 0.7 eV under the highest, and with nitrogen can put it further. Its conduction edge passes over up to as many empty levels that are spread over fewer than ten atoms.", "run_times": ["r²SCAN and HSE06 on the channel in our DFT code, 2 runs (3 to 12 atoms): 8 to 30 s each on 16 vCPUs (AMD EPYC, Intel Xeon).", "melt, quench and vibrations of the glass with PET-MAD, 6 runs (105 atoms): 1,989 to 2,184 s each on 4 vCPUs (AMD EPYC).", "r²SCAN relaxation of the glass in our DFT code, 6 runs (105 atoms): 94 to 702 s each on 16 vCPUs (AMD EPYC, Intel Xeon).", "levels of the glass in our DFT code, once with HSE06 and twice with dielectric-dependent PBE0, 6 runs (105 atoms): 182 to 399 s each on 16 vCPUs (AMD EPYC, Intel Xeon).", "melt and quench of the film with PET-MAD, 16 runs (132 atoms): 897 to 2,936 s each on 4 vCPUs (AMD EPYC, Intel Xeon).", "relaxation of the sheet on the film with PET-MAD and D3, 16 runs (168 atoms): 402 to 1,343 s each on 4 vCPUs (AMD EPYC).", "r²SCAN+rVV10 relaxation of the stack in our DFT code, 16 runs (168 atoms): 68 to 180 s each on 16 vCPUs (AMD EPYC, Intel Xeon)."]}